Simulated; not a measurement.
{"series": "Capture at the levels of Ge_Si–Mg_Si in α-quartz SiO₂", "what_changes": "the charge", "about": "These values are gathered from the members' own records, and the series may have further members that aren't given here. A pair of members is compared in the methods that have both. The methods disagree on it if two put it in opposite orders, each by more than any stated margin, and it's otherwise too close to tell if one is within that margin. Signs are counted likewise. A percentage is null where the mean size is within the margin. Agreement between methods doesn't show that they're right.", "quantities": [{"quantity": "the level above the valence band, in eV", "methods_and_checks": ["DFT, in supercells of 120 to 224 sites, with the screened hybrid HSE06, r²SCAN with 1/ε∞ of exact exchange (DD-r²SCAN), the middle-range hybrid HISS and plain r²SCAN. Each has its own band edges and its own curves, along the line between the two charges' minima. A small v is a vacancy. HSE06's levels passed their lab check, missing 55 measured ones, mostly in Si, Ge and GaN, by 0.13 eV on average (10% of the gap), while HISS's and r²SCAN's failed it. HSE06's differences within a host missed by 0.14 eV, nearly their own mean size, its only three in oxides were about 0.4 eV too shallow, and no gate oxide or silicon nitride was checked."], "members": [{"member": "(+2/+1)", "note": "Its own record has further notes. In Ge_Si–Mg_Si(+2), Mg has left its site. In Ge_Si–Mg_Si(+1), Mg has left its site. It's outside the gap in r²SCAN.", "HSE06": 0.4, "r²SCAN": -0.5}, {"member": "(+1/0)", "note": "Its own record has further notes. In Ge_Si–Mg_Si(+1), Mg has left its site. In Ge_Si–Mg_Si(0), Mg has left its site.", "HSE06": 1.36, "r²SCAN": 0.72}, {"member": "(0/-1)", "note": "Its own record has further notes.", "HSE06": 2.28, "DD-r²SCAN": 3.81, "HISS": 3.04}, {"member": "(-1/-2)", "note": "Its own record has further notes.", "HSE06": 3.06, "DD-r²SCAN": 4.89, "HISS": 3.72, "r²SCAN": 2.41}], "agreement": {"margin": 0.03, "all methods": {"on_each_member's_sign": {"agree": 3}, "on_each_pair's_order": {"agree": 4, "disagree": 0}}, "r²SCAN against HSE06": {"on_each_pair's_order": {"agree": 3, "disagree": 0}, "mean_difference": -0.73, "mean_absolute_difference_as_percent_of_the_mean_size": 45.4, "mean_absolute_difference_in_changes_between_members_as_percent_of_their_mean_size": 9.8}, "DD-r²SCAN against HSE06": {"on_each_member's_sign": {"disagree": 0}, "on_each_pair's_order": {"disagree": 0}, "mean_difference": 1.68, "mean_absolute_difference_as_percent_of_the_mean_size": 62.9, "mean_absolute_difference_in_changes_between_members_as_percent_of_their_mean_size": 38.5}, "HISS against HSE06": {"on_each_member's_sign": {"disagree": 0}, "on_each_pair's_order": {"disagree": 0}, "mean_difference": 0.71, "mean_absolute_difference_as_percent_of_the_mean_size": 26.6, "mean_absolute_difference_in_changes_between_members_as_percent_of_their_mean_size": 12.8}}}, {"quantity": "the mean of the two charges' relaxation energies, in eV", "methods_and_checks": ["DFT, in supercells of 120 to 224 sites, with the screened hybrid HSE06, r²SCAN with 1/ε∞ of exact exchange (DD-r²SCAN), the middle-range hybrid HISS and plain r²SCAN. Each has its own band edges and its own curves, along the line between the two charges' minima. A small v is a vacancy. These missed their lab check: 20 in HSE06, mostly in GaN, were too large by 0.17 eV on average (53% of their mean), as an offset and not a factor, though changes within a host were good to 28%."], "members": [{"member": "(+2/+1)", "note": "Its own record has further notes. In Ge_Si–Mg_Si(+2), Mg has left its site. In Ge_Si–Mg_Si(+1), Mg has left its site. r²SCAN's rests on an extended curve.", "HSE06": 1.15, "r²SCAN": 0.87}, {"member": "(+1/0)", "note": "Its own record has further notes. In Ge_Si–Mg_Si(+1), Mg has left its site. In Ge_Si–Mg_Si(0), Mg has left its site. r²SCAN's rests on an extended curve.", "HSE06": 1.45, "r²SCAN": 1.12}, {"member": "(0/-1)", "note": "Its own record has further notes.", "HSE06": 3.43, "DD-r²SCAN": 4.4, "HISS": 4.17}, {"member": "(-1/-2)", "note": "Its own record has further notes.", "HSE06": 1.08, "DD-r²SCAN": 1.52, "HISS": 1.45, "r²SCAN": 0.73}], "agreement": {"margin": 0.03, "all methods": {"on_each_member's_sign": {"agree": 4, "disagree": 0}, "on_each_pair's_order": {"agree": 4, "disagree": 0}}, "r²SCAN against HSE06": {"on_each_member's_sign": {"agree": 3, "disagree": 0}, "on_each_pair's_order": {"agree": 3, "disagree": 0}, "mean_difference": -0.32, "mean_absolute_difference_as_percent_of_the_mean_size": 26.1, "mean_absolute_difference_in_changes_between_members_as_percent_of_their_mean_size": 18.9}, "DD-r²SCAN against HSE06": {"on_each_member's_sign": {"disagree": 0}, "on_each_pair's_order": {"disagree": 0}, "mean_difference": 0.705, "mean_absolute_difference_as_percent_of_the_mean_size": 31.3, "mean_absolute_difference_in_changes_between_members_as_percent_of_their_mean_size": 22.6}, "HISS against HSE06": {"on_each_member's_sign": {"disagree": 0}, "on_each_pair's_order": {"disagree": 0}, "mean_difference": 0.555, "mean_absolute_difference_as_percent_of_the_mean_size": 24.6, "mean_absolute_difference_in_changes_between_members_as_percent_of_their_mean_size": 15.7}}}, {"quantity": "the classical barrier to capturing an electron, in eV, where the level is in the gap and the curves give one under 2.5", "methods_and_checks": ["DFT, in supercells of 120 to 224 sites, with the screened hybrid HSE06, r²SCAN with 1/ε∞ of exact exchange (DD-r²SCAN), the middle-range hybrid HISS and plain r²SCAN. Each has its own band edges and its own curves, along the line between the two charges' minima. A small v is a vacancy. These missed their lab check: half of 16 in HSE06 were 0.12 to 2.3 eV where the measured activation energy is under 0.09, so a high one doesn't show that the real capture is slow."], "members": [{"member": "(+2/+1)", "note": "Its own record has further notes. In Ge_Si–Mg_Si(+2), Mg has left its site. In Ge_Si–Mg_Si(+1), Mg has left its site. HSE06's is over 2.5."}, {"member": "(+1/0)", "note": "Its own record has further notes. In Ge_Si–Mg_Si(+1), Mg has left its site. In Ge_Si–Mg_Si(0), Mg has left its site. HSE06's is over 2.5."}, {"member": "(0/-1)", "note": "Its own record has further notes. HSE06's, DD-r²SCAN's and HISS's rest on an extended curve.", "HSE06": 0.09, "HISS": 0.08}, {"member": "(-1/-2)", "note": "Its own record has further notes."}]}, {"quantity": "the classical barrier to capturing a hole, in eV, where the level is in the gap and the curves give one under 2.5", "methods_and_checks": ["DFT, in supercells of 120 to 224 sites, with the screened hybrid HSE06, r²SCAN with 1/ε∞ of exact exchange (DD-r²SCAN), the middle-range hybrid HISS and plain r²SCAN. Each has its own band edges and its own curves, along the line between the two charges' minima. A small v is a vacancy. These missed their lab check: half of 16 in HSE06 were 0.12 to 2.3 eV where the measured activation energy is under 0.09, so a high one doesn't show that the real capture is slow."], "members": [{"member": "(+2/+1)", "note": "Its own record has further notes. In Ge_Si–Mg_Si(+2), Mg has left its site. In Ge_Si–Mg_Si(+1), Mg has left its site."}, {"member": "(+1/0)", "note": "Its own record has further notes. In Ge_Si–Mg_Si(+1), Mg has left its site. In Ge_Si–Mg_Si(0), Mg has left its site. HSE06's and r²SCAN's rest on an extended curve.", "HSE06": 0.01, "r²SCAN": 0.01}, {"member": "(0/-1)", "note": "Its own record has further notes.", "HSE06": 0.0, "DD-r²SCAN": 0.0, "HISS": 0.04}, {"member": "(-1/-2)", "note": "Its own record has further notes. HSE06's is not found, as the level stops moving. r²SCAN's rests on an extended curve."}]}]}